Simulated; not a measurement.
{"material": "YRh3C", "space_group": "Pm-3m (221)", "method": "Plane-wave PAW DFT in our DFT code, on a perfect, fully ordered crystal, which may really be disordered, or stable only at another pressure or temperature. The main method, r²SCAN, relaxed it at 0 K within its space group, and searched its primitive cell for a lower electronic or magnetic state. Its Fermi surface is in r²SCAN, PBEsol, LAK (the meta-GGA of Lebeda, Aschebrock and Kümmel), HSE06 and r²SCAN with spin–orbit coupling, all from that structure and any moments, with no further search. Spin–orbit coupling is left out unless it's named. The interpolated bands were cut into sheets at a row of energies, for a thermal mean at 295 K, and Chambers's formula was summed over the electrons' semiclassical orbits on them, without magnetic breakdown. Except in any section on phonons, the scattering isn't calculated. Every state is assumed to have either the same mean free path λ or the same relaxation time, whose size then cancels from the weak-field Hall coefficient.", "definitions": "The Hall tensor R is that of E = (R B) × J, and is negative for electrons. Its mean is a third of its trace. The Hall density is 1/|eR|, from that mean, and counts the carriers only for a single round pocket. ρλ is the resistivity times an equal path, and its mean is that of the mean conductivity. The Hall mobility is the size of the mean R over the mean resistivity, so in an anisotropic metal it mixes directions. It's left out where the anisotropy is extreme, or puts it above the mobility for every choice of axes. The ballistic conductance is per area of the named plane. x lies along a, y in the plane of a and b, and z at right angles to both.", "tests": "Our tests, as shares of a Hall tensor's largest component (or of 0.5e-10 m³/C, if that is more), for assumed scattering: in the main method, finer meshes and sheets moved about 4,000 metals' tensors at 0 K by a median 0.3%, about one in 100 by over 10%, and the worst by 56%. Our own sum over the triangles stands in for the orbits where the usual sheets failed, where ρλ differs over tenfold between directions, or where the tensors at 0 and 295 K lie very far apart. In PBEsol, VASP with BoltzTraP2 repeated 131 cells of up to 8 atoms within a median 2.5% for equal paths and 5% for equal times, though a tenth were over about 20% off, and the worst 73%. The finer settings moved the mean transverse magnetoresistance at 100 T nm by a median 0.3% of itself and up to 20%, where it's over 0.001%. HSE06's k-mesh is twice as coarse as the others', and neither it nor the phonons' meshes were tested.", "lab_check": "Our Hall coefficients missed their lab check, which was fixed beforehand for equal paths. In 15 nonmagnetic compounds at room temperature, two of them silicides and none an aluminide, the main method's differed from the measured ones by a median 59%, with one sign wrong, and 5 of 14 elements' signs were wrong too. For equal times the compounds' differed by 57%, with no sign wrong. With the phonons' own scattering they differed by 39%, with no sign wrong, in the 14 that gave a value. Most of the measurements are of films or were read off figures, and three doubtful ones were left out. Other studies of three of our worst misses, which we looked for only afterwards, differ from those used by up to tenfold and lie nearer to ours, so these figures may overstate our errors up to twofold.", "series": ["Crystals in Pm-3m with 1 C, 3 Rh and 1 X in the primitive cell: Hall coefficients"], "doubts": ["Some of these results are doubtful; see the notes after them."], "with_the_phonons'_scattering": "Its phonons weren't calculated, so its stability is unchecked too.", "Hall_coefficient_at_295_K_for_assumed_scattering_1e-10_m3_C": {"r²SCAN": {"equal_mean_free_paths": -10.6, "equal_relaxation_times": 39.9}, "PBEsol": {"equal_mean_free_paths": -11.5, "equal_relaxation_times": 43.4}, "LAK": {"equal_mean_free_paths": -10.0, "equal_relaxation_times": 36.0}, "HSE06": {"equal_mean_free_paths": -11.0, "equal_relaxation_times": 37.0}, "r²SCAN with spin–orbit coupling": {"equal_mean_free_paths": -10.5, "equal_relaxation_times": 43.3}}, "its_mean_for_equal_paths": {"sign": "All 5 methods with a value have it negative, though they share that assumption.", "range_across_methods_1e-10_m3_C": 1.5, "as_percent_of_their_mean_size": 14.0, "equal_times_give_the_opposite_sign_in": ["r²SCAN", "PBEsol", "LAK", "HSE06", "r²SCAN with spin–orbit coupling"]}, "by_band_in_r²SCAN_for_equal_paths": {"about": "The bands near the Fermi level, upwards in energy, but for those with next to no part. Two that a screw axis sticks together on a face of the zone count as one.", "bands": [{"percent_of_the_conductivity": 44.7, "part_of_the_mean_Hall_coefficient_1e-10_m3_C": 19.1}, {"percent_of_the_conductivity": 28.7, "part_of_the_mean_Hall_coefficient_1e-10_m3_C": -15.0}, {"percent_of_the_conductivity": 26.6, "part_of_the_mean_Hall_coefficient_1e-10_m3_C": -14.7}]}, "magnetoresistance": {"about": "The rise of the resistivity in a field, in % and to no finer than 0.001, for equal paths. It depends only on the field times the path. A mean is over fields and currents along x, y and z. These values have no lab check.", "transverse_mean": {"r²SCAN": {"100 T nm": 0.98, "1000 T nm": 54.0}, "PBEsol": {"100 T nm": 1.1, "1000 T nm": 56.0}, "LAK": {"100 T nm": 0.88, "1000 T nm": 51.0}, "HSE06": {"100 T nm": 0.83, "1000 T nm": 52.0}, "r²SCAN with spin–orbit coupling": {"100 T nm": 0.88, "1000 T nm": 54.0}}, "longitudinal_mean": {"r²SCAN": {"100 T nm": 0.11, "1000 T nm": 1.4}, "PBEsol": {"100 T nm": 0.14, "1000 T nm": 1.7}, "LAK": {"100 T nm": 0.092, "1000 T nm": 1.2}, "HSE06": {"100 T nm": 0.074, "1000 T nm": 0.98}, "r²SCAN with spin–orbit coupling": {"100 T nm": 0.085, "1000 T nm": 1.2}}}, "Fermi_surface": {"r²SCAN": {"rho_lambda_1e-16_ohm_m2": 72.3, "mean_speed_1e5_m_s": 5.65, "ballistic_conductance_1e15_S_m2": {"(001)": 0.112, "(110)": 0.0983, "(111)": 0.0989}}, "PBEsol": {"rho_lambda_1e-16_ohm_m2": 74.5, "mean_speed_1e5_m_s": 5.36, "ballistic_conductance_1e15_S_m2": {"(001)": 0.109, "(110)": 0.0956, "(111)": 0.096}}, "LAK": {"rho_lambda_1e-16_ohm_m2": 68.9, "mean_speed_1e5_m_s": 5.71, "ballistic_conductance_1e15_S_m2": {"(001)": 0.118, "(110)": 0.103, "(111)": 0.104}}, "HSE06": {"rho_lambda_1e-16_ohm_m2": 74.9, "mean_speed_1e5_m_s": 6.34, "ballistic_conductance_1e15_S_m2": {"(001)": 0.108, "(110)": 0.0948, "(111)": 0.0954}}, "r²SCAN with spin–orbit coupling": {"rho_lambda_1e-16_ohm_m2": 74.0, "mean_speed_1e5_m_s": 5.54, "ballistic_conductance_1e15_S_m2": {"(001)": 0.11, "(110)": 0.0959, "(111)": 0.0965}}}, "at_0_K": {"Hall_coefficient_1e-10_m3_C": {"r²SCAN": {"equal_mean_free_paths": -11.1, "equal_relaxation_times": 40.1}, "PBEsol": {"equal_mean_free_paths": -12.3, "equal_relaxation_times": 43.7}, "LAK": {"equal_mean_free_paths": -10.4, "equal_relaxation_times": 36.1}, "HSE06": {"equal_mean_free_paths": -11.3, "equal_relaxation_times": 37.1}, "r²SCAN with spin–orbit coupling": {"equal_mean_free_paths": -11.2, "equal_relaxation_times": 43.5}}, "largest_change_of_a_component_with_finer_meshes_and_sheets_in_r²SCAN": {"equal_mean_free_paths": {"1e-10_m3_C": 0.021, "percent_of_the_largest_component": 0.2}, "equal_relaxation_times": {"1e-10_m3_C": 0.045, "percent_of_the_largest_component": 0.1}}}, "copper_calculated_likewise": {"Hall_coefficient_at_295_K_1e-10_m3_C": {"with_the_phonons'_scattering": {"r²SCAN": -0.399, "PBEsol": -0.389, "RPBE": -0.477}, "equal_mean_free_paths": {"r²SCAN": -0.357, "PBEsol": -0.358, "LAK": -0.35, "HSE06": -0.375}, "equal_relaxation_times": {"r²SCAN": -0.452, "PBEsol": -0.453, "LAK": -0.444, "HSE06": -0.472}}, "transverse_magnetoresistance_at_100_T_nm_percent": {"r²SCAN": 0.027, "PBEsol": 0.027, "LAK": 0.027, "HSE06": 0.028}}, "structure_in_r²SCAN": {"conventional_cell": {"lengths_A": [4.1507, 4.1507, 4.1507], "angles_deg": [90.0, 90.0, 90.0]}, "primitive_vectors_A": [[4.1507, 0.0, 0.0], [0.0, 4.1507, 0.0], [0.0, 0.0, 4.1507]], "fractional_sites": [["Y", 0.0, 0.0, 0.0], ["Rh", 0.0, 0.5, 0.5], ["Rh", 0.5, 0.0, 0.5], ["Rh", 0.5, 0.5, 0.0], ["C", 0.5, 0.5, 0.5]]}, "notes_on_the_results": {"doubts": ["The mean Hall coefficient's sign depends on the scattering: r²SCAN's for equal paths is the opposite of that for equal times, and so may be wrong.", "In r²SCAN its bands' parts of the mean Hall coefficient for equal paths nearly cancel, so unequal scattering could change even its sign."]}, "run_times": ["r²SCAN relaxation of the crystal, with a search for lower electronic states, in our DFT code (5 atoms): 35 s on 32 vCPUs (AMD EPYC 9755).", "r²SCAN Fermi sheets at 295 K, with their orbits in a magnetic field, in our DFT code (5 atoms): 16 s on 16 vCPUs (AMD EPYC).", "r²SCAN Fermi sheets at 0 K, with their orbits in a magnetic field, in our DFT code, 2 runs (5 atoms): 5 to 22 s each on 16 vCPUs (AMD EPYC, Intel Xeon).", "PBEsol Fermi sheets at 295 K, with their orbits in a magnetic field, in our DFT code (5 atoms): 51 s on 16 vCPUs (AMD EPYC).", "PBEsol Fermi sheets at 0 K, with their orbits in a magnetic field, in our DFT code (5 atoms): 8 s on 16 vCPUs (Intel Xeon).", "LAK Fermi sheets at 295 K, with their orbits in a magnetic field, in our DFT code (5 atoms): 12 s on 16 vCPUs (AMD EPYC).", "LAK Fermi sheets at 0 K, with their orbits in a magnetic field, in our DFT code (5 atoms): 10 s on 16 vCPUs (AMD EPYC).", "HSE06 Fermi sheets at 295 K, with their orbits in a magnetic field, in our DFT code (5 atoms): 17 s on 16 vCPUs (Intel Xeon).", "HSE06 Fermi sheets at 0 K, with their orbits in a magnetic field, in our DFT code (5 atoms): 12 s on 16 vCPUs (AMD EPYC).", "r²SCAN with spin–orbit coupling Fermi sheets at 295 K, with their orbits in a magnetic field, in our DFT code (5 atoms): 24 s on 16 vCPUs (AMD EPYC).", "r²SCAN with spin–orbit coupling Fermi sheets at 0 K, with their orbits in a magnetic field, in our DFT code (5 atoms): 17 s on 16 vCPUs (Intel Xeon)."]}